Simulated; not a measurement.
{"formula": "C6HF3N4", "space_group": "P2_12_12_1", "property": "electric field gradients and quadrupole couplings", "method": {"name": "r²SCAN+rVV10", "program": "dft", "known_error": "In our tests on 74 crystals, 83 quadrupole couplings of various elements lay typically 10% from the measured ones, and within 25% four times in five, though small ones can be far off."}, "notes": ["The gradients are for atoms at rest. Vzz is the tensor's principal value of largest size. A coupling is the size of eQVzz/h, for the isotope's tabulated quadrupole moment Q (Stone, IAEA, INDC(NDS)-0833, 2021). A site's number counts its element's sites in the structure's order.", "Our tests had no ²H, and no ¹⁴N in a molecule. Where water or a CH₃, NH₃ or NH₄ group turns, a measured coupling is an average, and can be far smaller.", "The remaining notes are on the crystal's structure and ground state.", "In a crystal of molecules, the gap in r²SCAN+rVV10 was typically 35 to 45% narrower than by G₀W₀ in our tests."], "caution": "Some of these results are doubtful; see the notes after them.", "values": {"sites": {"C1": {"Vzz_1e21_V_per_m2": -1.33, "asymmetry": 0.52}, "C2": {"Vzz_1e21_V_per_m2": 1.7, "asymmetry": 0.1}, "C3": {"Vzz_1e21_V_per_m2": -3.22, "asymmetry": 0.02}, "C4": {"Vzz_1e21_V_per_m2": -3.2, "asymmetry": 0.03}, "C5": {"Vzz_1e21_V_per_m2": 0.48, "asymmetry": 0.89}, "C6": {"Vzz_1e21_V_per_m2": -3.38, "asymmetry": 0.02}, "H": {"Vzz_1e21_V_per_m2": 2.74, "asymmetry": 0.15, "isotope": "2H", "quadrupole_coupling_size_MHz": 0.189, "highest_NQR_line_MHz": 0.149}, "N1": {"Vzz_1e21_V_per_m2": -8.47, "asymmetry": 0.17, "Vzz_axis": "towards a neighbouring C", "isotope": "14N", "quadrupole_coupling_size_MHz": 4.19, "highest_NQR_line_MHz": 3.32}, "N2": {"Vzz_1e21_V_per_m2": -3.83, "asymmetry": 0.88, "Vzz_axis": "at 90° to the line to its nearest atom, an H", "isotope": "14N", "quadrupole_coupling_size_MHz": 1.89, "highest_NQR_line_MHz": 1.84}, "N3": {"Vzz_1e21_V_per_m2": -8.54, "asymmetry": 0.07, "Vzz_axis": "at 49° to its shortest bond (to C)", "isotope": "14N", "quadrupole_coupling_size_MHz": 4.22, "highest_NQR_line_MHz": 3.24}, "N4": {"Vzz_1e21_V_per_m2": -7.46, "asymmetry": 0.33, "Vzz_axis": "towards a neighbouring C", "isotope": "14N", "quadrupole_coupling_size_MHz": 3.69, "highest_NQR_line_MHz": 3.07}, "F1": {"Vzz_1e21_V_per_m2": 27.6, "asymmetry": 0.03}, "F2": {"Vzz_1e21_V_per_m2": 27.7, "asymmetry": 0.05}, "F3": {"Vzz_1e21_V_per_m2": 27.7, "asymmetry": 0.05}}}, "structure": {"cell": {"a": 6.168, "b": 7.752, "c": 14.514}, "sites": [["C", "4a", 0.0648, 0.0677, 0.29], ["C", "4a", 0.0855, 0.4808, 0.0832], ["C", "4a", 0.0903, 0.3254, 0.5936], ["C", "4a", 0.1209, 0.3853, 0.0027], ["C", "4a", 0.2088, 0.6099, 0.1247], ["C", "4a", 0.2315, 0.0878, 0.2157], ["H", "4a", 0.2069, 0.8654, 0.3711], ["N", "4a", 0.0775, 0.7771, 0.9307], ["N", "4a", 0.0875, 0.956, 0.3601], ["N", "4a", 0.1114, 0.6631, 0.2039], ["N", "4a", 0.1528, 0.3053, 0.9369], ["F", "4a", 0.0992, 0.0155, 0.7312], ["F", "4a", 0.1504, 0.0515, 0.1321], ["F", "4a", 0.1966, 0.7489, 0.7131]], "relaxed_in": "r²SCAN+rVV10", "starting_structure": "a measured one from the Crystallography Open Database"}, "ground_state": {"method": "r²SCAN+rVV10", "program": "dft", "energy_above_hull_meV_per_atom": 300, "magnetic_order": "none"}, "notes_on_the_results": {"notes": ["By Löwdin's projections, N1's p orbital along the axis of Vzz holds 1.50 electrons, and the two across it 1.09 each on average; N3's p orbital along the axis of Vzz holds 1.58 electrons, and the two across it 1.14 each on average; N4's p orbital along the axis of Vzz holds 1.47 electrons, and the two across it 1.11 each on average. These counts move charge from anions to cations, so they compare only between sites with like neighbours, and to about 0.03 electron. In our tests such counts followed large changes of a gradient, but not always those of about 10%.", "Where the asymmetry is near 1, Vzz's sign and axis say little.", "The remaining notes are on the crystal's structure and ground state.", "Its volume ends 5% smaller than in the measured structure from which it began. The calculation leaves out thermal and zero-point expansion."]}, "run_times": {"this_property": ["r²SCAN+rVV10 single point with electric field gradients (56 atoms, 60 k-points): 26 s on 16 vCPUs (Intel Xeon).", "r²SCAN+rVV10 single point (56 atoms, 60 k-points): 74 s on 16 vCPUs (Intel Xeon).", "Together these used 27 vCPU-minutes."]}}